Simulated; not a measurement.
{"formula": "Cs2HgCl4", "space_group": "Pnma", "property": "relaxed structure and ground state", "method": {"name": "PBE", "program": "dft", "in_general": "The crystal is relaxed with density functional theory in a plane-wave PAW code, using PBE, a GGA functional, with spin. DFT starts from a learned potential's guess (PET-MAD or PET-OMat) where that lies near the starting structure, and from the starting structure too where the guess goes far. A few collinear magnetic orders are tried wherever a moment survives, and the relaxation keeps the starting symmetry unless such an order lowers it. All this is at 0 K, for perfectly ordered crystals, without zero-point energy, spin–orbit coupling, a Hubbard U or long-range dispersion forces."}, "values": {"volume_Å3_per_atom": 39.52, "density_g_per_cm3": 3.65, "formation_energy_eV_per_atom": -1.476, "band_gap_eV": 3.02, "least_direct_gap_eV": 3.02, "magnetic_order": "none"}, "structure": {"cell": {"a": 10.023, "b": 7.805, "c": 14.145}, "sites": [["Cs", "4c", 0.0163, 0.25, 0.1817], ["Cs", "4c", 0.383, 0.25, 0.9334], ["Hg", "4c", 0.2873, 0.25, 0.575], ["Cl", "4c", 0.0341, 0.25, 0.9222], ["Cl", "4c", 0.1833, 0.25, 0.4082], ["Cl", "8d", 0.175, 0.5094, 0.6482]], "relaxed_in": "PBE", "starting_structure": "a calculated one from the Materials Project", "before_relaxation": {"space_group": "Pnma", "cell": {"a": 9.948, "b": 7.573, "c": 13.672}, "sites": [["Cs", "4c", 0.0157, 0.25, 0.1773], ["Cs", "4c", 0.3851, 0.25, 0.9252], ["Hg", "4c", 0.2881, 0.25, 0.5756], ["Cl", "4c", 0.0354, 0.25, 0.9144], ["Cl", "4c", 0.1788, 0.25, 0.4069], ["Cl", "8d", 0.1754, 0.5139, 0.6519]]}}, "notes_on_the_results": {"notes": ["Relaxed Cs₂HgCl₄: space group Pnma, 28 atoms in the primitive cell, 39.52 Å³ per atom, 3.65 g/cm³", "Neighbours: Cs1 has 9 Cl (7 at 3.57 to 3.67 and 2 at 4.20 Å). Cs2 has 8 Cl at 3.50 to 3.97 Å. Hg has 4 Cl (1 at 2.47, 2 at 2.54 and 1 at 2.58 Å) [HgCl₄ tetrahedron, angles 101 to 116°]. Cl1 has 1 Hg at 2.47 Å and 4 Cs (1 at 3.50, 1 at 3.67 and 2 at 4.20 Å). Cl2 has 1 Hg at 2.58 Å and 5 Cs at 3.57 to 3.97 Å. Cl3 has 1 Hg at 2.54 Å and 4 Cs at 3.60 to 3.74 Å.", "Formation energy: −1.476 eV per atom, from bcc Cs (space group Im-3m), bcc Hg (space group Im-3m; PBE puts this form 12 meV per atom lower than α-Hg) and Cl₂ molecules.", "Magnetism: no moments survive from a start with parallel spins.", "Band gap (PBE): 3.02 eV, direct, at Γ."]}, "run_times": {"this_calculation": ["The learned potential PET-MAD, first guess at the structure, which DFT may not use (28 atoms): 12 s on 4 vCPUs (AMD EPYC).", "PBE single point (28 atoms, 12 k-points, spin-polarised): 48 s on 4 vCPUs (Intel Xeon).", "PBE relaxation, 2 runs (28 atoms): 14 s (12 k-points, 7 steps) and 20 s (36 k-points, 2 steps) on 16 vCPUs.", "PBE single point with band energies (28 atoms, 12 k-points, bands at 28 k-points): 16 s on 16 vCPUs (AMD EPYC).", "PBE single point with band energies (28 atoms, 12 k-points, bands at 4 k-points): 18 s on 4 vCPUs (AMD EPYC).", "Together these used 19 vCPU-minutes."]}}